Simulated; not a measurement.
{"material": "amorphous Si₀.₆Mg₀.₄O₁.₆ on 4H-SiC", "family": "amorphous insulators on GaN and silicon carbide", "design": {"channel": "4H-SiC", "host": "Si", "guest": "Mg", "share": 0.4, "nitrogen": 0}, "what": "one periodic stack of amorphous Si₀.₆Mg₀.₄O₁.₆ and 4H-SiC(0001), with two interfaces", "formula": "Mg17C120H24O81Si146", "method": "Quenched from the melt with the learned potential PET-MAD, and partly relaxed in r²SCAN with the channel's inner planes held. The barriers use this stack's line-up, HSE06 edges for the channel, and dielectric-dependent PBE0 edges for the vibrating glass. The channel is two mirrored halves, whose backs are capped with hydrogen and face each other across a gap.", "check_against_measurements": {"summary": "Barriers for holes were compared with 18 photoemission values from three groups, mostly of simple oxides on GaN. A change of insulator within one group's values was 0.63 eV off, against 1.03 eV for predicting no change, but among the metal oxides alone it was hardly better than predicting no change. Barriers for electrons failed the same check (1.6 eV off, no better than no change), and oxynitrides, the interface's own dipole and the other properties are unchecked.", "properties": {"barrier for holes": {"bar": "missed, with an error in a change of 0.63 eV, where 0.5 was allowed and predicting no change gives 1.03", "least_change_taken_as_resolved": "0.65 eV"}}, "failed": {"barrier for electrons": "an error in a change of 1.63 eV, against a bar of 0.50 and 1.60 for predicting no change"}}, "known_limit": "Against 12 measured cases on GaN and SiC, ten of this method's conduction edges were within about 0.8 eV, as often high as low. MgO's was about 3 eV too low, and that of an oxide of Al and Ti 1.5 eV too high. So a change in the barrier for electrons between insulators was no better than predicting none.", "caveats": ["By our own rule, a cell is partly crystallised if its cations' strongest Bragg peak is over half a perfect crystal's. Glassy ones have 0.15 to 0.4 of it, and some lie between.", "The hybrid's gaps of these glasses can miss those of real films by about 2 eV either way. Silica's is 9.9 eV against a measured 8.9 (Afanas'ev and Stesmans, 2000), and MgO's barriers on GaN are 2.3 eV for holes and 0.1 for electrons, against a measured 1.2 and 2.8 (Supardan and colleagues, 2019)."], "against_photoemission": "This very pair wasn't compared. In the check's SiO₂ on 4H-SiC, the insulator's conduction edge over the channel's valence edge is 0.13 eV above one group's measured value, and the barrier for holes is 0.88 eV above one group's measured value. This design may miss by another amount.", "quench_ps": 13.8, "partly_crystallised": false, "strongest_bragg_peak_of_the_cations": 0.258, "barriers_ev": {"electrons": 2.251, "holes": 2.616}, "r2scan_gap_at_one_k_point_ev": 2.968, "largest_force_left_ev_angstrom": 0.057, "structure_from_learned_potential": {"lattice_angstrom": [[9.228, 5.328, 0.0], [-9.228, 5.328, 0.0], [0.0, 0.0, 47.169]], "sites_fractional": [["Si", 0.0023, 0.5016, 0.5801], ["Si", 0.1688, 0.8373, 0.5802], ["Si", 0.0007, 0.0055, 0.5819], ["Si", 0.1627, 0.3307, 0.5827], ["Si", 0.3352, 0.6766, 0.5829], ["Si", 0.3365, 0.1736, 0.5798], ["Si", 0.5032, 0.5042, 0.5802], ["Si", 0.6708, 0.8356, 0.583], ["Si", 0.5015, 0.0047, 0.5794], ["Si", 0.6632, 0.3361, 0.5812], ["Si", 0.834, 0.6668, 0.5821], ["Si", 0.8286, 0.17, 0.5803], ["C", 0.1691, 0.671, 0.5674], ["C", 0.3334, 0.0039, 0.5672], ["C", 0.1672, 0.1691, 0.5678], ["C", 0.3317, 0.5039, 0.5708], ["C", 0.5034, 0.8362, 0.5683], ["C", 0.5007, 0.3384, 0.5662], ["C", 0.669, 0.6701, 0.5681], ["C", 0.8332, 0.0026, 0.5683], ["C", 0.6639, 0.1711, 0.5669], ["C", 0.833, 0.5007, 0.568], ["C", 0.0005, 0.8365, 0.5691], ["C", 0.0004, 0.3338, 0.5675], ["Si", 0.1675, 0.6675, 0.5275], ["Si", 0.3331, 0.0006, 0.5272], ["Si", 0.1663, 0.1671, 0.5277], ["Si", 0.3325, 0.5008, 0.5285], ["Si", 0.5008, 0.8334, 0.528], ["Si", 0.5004, 0.3343, 0.527], ["Si", 0.6673, 0.6674, 0.5279], ["Si", 0.8331, 0.0001, 0.528], ["Si", 0.6661, 0.1676, 0.5272], ["Si", 0.8327, 0.4999, 0.5278], ["Si", 0.9999, 0.8339, 0.5281], ["Si", 0.0003, 0.3331, 0.5276], ["C", 0.1667, 0.5, 0.5144], ["C", 0.3333, 0.8333, 0.5144], ["C", 0.1667, 1.0, 0.5144], ["C", 0.3333, 0.3333, 0.5144], ["C", 0.5, 0.6667, 0.5144], ["C", 0.5, 0.1667, 0.5144], ["C", 0.6667, 0.5, 0.5144], ["C", 0.8333, 0.8333, 0.5144], ["C", 0.6667, 1.0, 0.5144], ["C", 0.8333, 0.3333, 0.5144], ["C", 0.0, 0.6667, 0.5144], ["C", 0.0, 0.1667, 0.5144], ["Si", 0.1667, 0.5, 0.4742], ["Si", 0.3333, 0.8333, 0.4742], ["Si", 0.1667, 1.0, 0.4742], ["Si", 0.3333, 0.3333, 0.4742], ["Si", 0.5, 0.6667, 0.4742], ["Si", 0.5, 0.1667, 0.4742], ["Si", 0.6667, 0.5, 0.4742], ["Si", 0.8333, 0.8333, 0.4742], ["Si", 0.6667, 1.0, 0.4742], ["Si", 0.8333, 0.3333, 0.4742], ["Si", 0.0, 0.6667, 0.4742], ["Si", 0.0, 0.1667, 0.4742], ["C", 0.1667, 0.6667, 0.4609], ["C", 0.3333, 0.0, 0.4609], ["C", 0.1667, 0.1667, 0.4609], ["C", 0.3333, 0.5, 0.4609], ["C", 0.5, 0.8333, 0.4609], ["C", 0.5, 0.3333, 0.4609], ["C", 0.6667, 0.6667, 0.4609], ["C", 0.8333, 0.0, 0.4609], ["C", 0.6667, 0.1667, 0.4609], ["C", 0.8333, 0.5, 0.4609], ["C", 0.0, 0.8333, 0.4609], ["C", 0.0, 0.3333, 0.4609], ["Si", 0.1667, 0.6667, 0.4208], ["Si", 0.3333, 0.0, 0.4208], ["Si", 0.1667, 0.1667, 0.4208], ["Si", 0.3333, 0.5, 0.4208], ["Si", 0.5, 0.8333, 0.4208], ["Si", 0.5, 0.3333, 0.4208], ["Si", 0.6667, 0.6667, 0.4208], ["Si", 0.8333, 0.0, 0.4208], ["Si", 0.6667, 0.1667, 0.4208], ["Si", 0.8333, 0.5, 0.4208], ["Si", 0.0, 0.8333, 0.4208], ["Si", 0.0, 0.3333, 0.4208], ["C", 1.0, 0.5, 0.4076], ["C", 0.1667, 0.8333, 0.4076], ["C", 0.0, 0.0, 0.4076], ["C", 0.1667, 0.3333, 0.4076], ["C", 0.3333, 0.6667, 0.4076], ["C", 0.3333, 0.1667, 0.4076], ["C", 0.5, 0.5, 0.4076], ["C", 0.6667, 0.8333, 0.4076], ["C", 0.5, 1.0, 0.4076], ["C", 0.6667, 0.3333, 0.4076], ["C", 0.8333, 0.6667, 0.4076], ["C", 0.8333, 0.1667, 0.4076], ["Si", 1.0, 0.5, 0.3675], ["Si", 0.1667, 0.8333, 0.3675], ["Si", 0.0, 0.0, 0.3675], ["Si", 0.1667, 0.3333, 0.3675], ["Si", 0.3333, 0.6667, 0.3675], ["Si", 0.3333, 0.1667, 0.3675], ["Si", 0.5, 0.5, 0.3675], ["Si", 0.6667, 0.8333, 0.3675], ["Si", 0.5, 1.0, 0.3675], ["Si", 0.6667, 0.3333, 0.3675], ["Si", 0.8333, 0.6667, 0.3675], ["Si", 0.8333, 0.1667, 0.3675], ["C", 0.1667, 0.6667, 0.3541], ["C", 0.3333, 0.0, 0.3541], ["C", 0.1667, 0.1667, 0.3541], ["C", 0.3333, 0.5, 0.3541], ["C", 0.5, 0.8333, 0.3541], ["C", 0.5, 0.3333, 0.3541], ["C", 0.6667, 0.6667, 0.3541], ["C", 0.8333, 0.0, 0.3541], ["C", 0.6667, 0.1667, 0.3541], ["C", 0.8333, 0.5, 0.3541], ["C", 0.0, 0.8333, 0.3541], ["C", 0.0, 0.3333, 0.3541], ["H", 0.1667, 0.6667, 0.3314], ["H", 0.3333, 0.0, 0.3314], ["H", 0.1667, 0.1667, 0.3314], ["H", 0.3333, 0.5, 0.3314], ["H", 0.5, 0.8333, 0.3314], ["H", 0.5, 0.3333, 0.3314], ["H", 0.6667, 0.6667, 0.3314], ["H", 0.8333, 0.0, 0.3314], ["H", 0.6667, 0.1667, 0.3314], ["H", 0.8333, 0.5, 0.3314], ["H", 0.0, 0.8333, 0.3314], ["H", 0.0, 0.3333, 0.3314], ["Si", 0.9964, 0.5004, 0.9996], ["Si", 0.1636, 0.831, 0.0], ["Si", 0.0033, 0.0068, 0.9991], ["Si", 0.1656, 0.3345, 0.0006], ["Si", 0.3294, 0.6713, 0.9992], ["Si", 0.3301, 0.1683, 0.0002], ["Si", 0.5013, 0.5048, 0.9996], ["Si", 0.667, 0.8326, 1.0], ["Si", 0.5006, 0.0043, 0.0023], ["Si", 0.6672, 0.3358, 0.0008], ["Si", 0.8296, 0.666, 0.0007], ["Si", 0.8292, 0.1689, 0.9992], ["C", 0.164, 0.6666, 0.0138], ["C", 0.3301, 0.0003, 0.0131], ["C", 0.1663, 0.1688, 0.0146], ["C", 0.3332, 0.5044, 0.0121], ["C", 0.4999, 0.8347, 0.0128], ["C", 0.499, 0.3353, 0.0124], ["C", 0.666, 0.668, 0.0145], ["C", 0.8333, 0.0027, 0.0118], ["C", 0.6672, 0.1706, 0.0148], ["C", 0.831, 0.5016, 0.0138], ["C", 0.9981, 0.8355, 0.0119], ["C", 0.9976, 0.3332, 0.0126], ["Si", 0.1662, 0.6665, 0.0534], ["Si", 0.3323, 0.9999, 0.0534], ["Si", 0.1664, 0.1668, 0.0538], ["Si", 0.3334, 0.5011, 0.0529], ["Si", 0.4999, 0.8331, 0.0533], ["Si", 0.4999, 0.3338, 0.0531], ["Si", 0.6665, 0.6667, 0.0538], ["Si", 0.8336, 0.0008, 0.0528], ["Si", 0.6674, 0.1678, 0.0541], ["Si", 0.8328, 0.5002, 0.0536], ["Si", 0.9997, 0.8338, 0.053], ["Si", 0.9993, 0.333, 0.053], ["C", 0.1667, 0.5, 0.0666], ["C", 0.3333, 0.8333, 0.0666], ["C", 0.1667, 1.0, 0.0666], ["C", 0.3333, 0.3333, 0.0666], ["C", 0.5, 0.6667, 0.0666], ["C", 0.5, 0.1667, 0.0666], ["C", 0.6667, 0.5, 0.0666], ["C", 0.8333, 0.8333, 0.0666], ["C", 0.6667, 1.0, 0.0666], ["C", 0.8333, 0.3333, 0.0666], ["C", 0.0, 0.6667, 0.0666], ["C", 0.0, 0.1667, 0.0666], ["Si", 0.1667, 0.5, 0.1068], ["Si", 0.3333, 0.8333, 0.1068], ["Si", 0.1667, 1.0, 0.1068], ["Si", 0.3333, 0.3333, 0.1068], ["Si", 0.5, 0.6667, 0.1068], ["Si", 0.5, 0.1667, 0.1068], ["Si", 0.6667, 0.5, 0.1068], ["Si", 0.8333, 0.8333, 0.1068], ["Si", 0.6667, 1.0, 0.1068], ["Si", 0.8333, 0.3333, 0.1068], ["Si", 0.0, 0.6667, 0.1068], ["Si", 0.0, 0.1667, 0.1068], ["C", 0.1667, 0.6667, 0.1201], ["C", 0.3333, 0.0, 0.1201], ["C", 0.1667, 0.1667, 0.1201], ["C", 0.3333, 0.5, 0.1201], ["C", 0.5, 0.8333, 0.1201], ["C", 0.5, 0.3333, 0.1201], ["C", 0.6667, 0.6667, 0.1201], ["C", 0.8333, 0.0, 0.1201], ["C", 0.6667, 0.1667, 0.1201], ["C", 0.8333, 0.5, 0.1201], ["C", 0.0, 0.8333, 0.1201], ["C", 0.0, 0.3333, 0.1201], ["Si", 0.1667, 0.6667, 0.1602], ["Si", 0.3333, 0.0, 0.1602], ["Si", 0.1667, 0.1667, 0.1602], ["Si", 0.3333, 0.5, 0.1602], ["Si", 0.5, 0.8333, 0.1602], ["Si", 0.5, 0.3333, 0.1602], ["Si", 0.6667, 0.6667, 0.1602], ["Si", 0.8333, 0.0, 0.1602], ["Si", 0.6667, 0.1667, 0.1602], ["Si", 0.8333, 0.5, 0.1602], ["Si", 0.0, 0.8333, 0.1602], ["Si", 0.0, 0.3333, 0.1602], ["C", 1.0, 0.5, 0.1734], ["C", 0.1667, 0.8333, 0.1734], ["C", 0.0, 0.0, 0.1734], ["C", 0.1667, 0.3333, 0.1734], ["C", 0.3333, 0.6667, 0.1734], ["C", 0.3333, 0.1667, 0.1734], ["C", 0.5, 0.5, 0.1734], ["C", 0.6667, 0.8333, 0.1734], ["C", 0.5, 1.0, 0.1734], ["C", 0.6667, 0.3333, 0.1734], ["C", 0.8333, 0.6667, 0.1734], ["C", 0.8333, 0.1667, 0.1734], ["Si", 1.0, 0.5, 0.2135], ["Si", 0.1667, 0.8333, 0.2135], ["Si", 0.0, 0.0, 0.2135], ["Si", 0.1667, 0.3333, 0.2135], ["Si", 0.3333, 0.6667, 0.2135], ["Si", 0.3333, 0.1667, 0.2135], ["Si", 0.5, 0.5, 0.2135], ["Si", 0.6667, 0.8333, 0.2135], ["Si", 0.5, 1.0, 0.2135], ["Si", 0.6667, 0.3333, 0.2135], ["Si", 0.8333, 0.6667, 0.2135], ["Si", 0.8333, 0.1667, 0.2135], ["C", 0.1667, 0.6667, 0.2269], ["C", 0.3333, 0.0, 0.2269], ["C", 0.1667, 0.1667, 0.2269], ["C", 0.3333, 0.5, 0.2269], ["C", 0.5, 0.8333, 0.2269], ["C", 0.5, 0.3333, 0.2269], ["C", 0.6667, 0.6667, 0.2269], ["C", 0.8333, 0.0, 0.2269], ["C", 0.6667, 0.1667, 0.2269], ["C", 0.8333, 0.5, 0.2269], ["C", 0.0, 0.8333, 0.2269], ["C", 0.0, 0.3333, 0.2269], ["H", 0.1667, 0.6667, 0.2496], ["H", 0.3333, 0.0, 0.2496], ["H", 0.1667, 0.1667, 0.2496], ["H", 0.3333, 0.5, 0.2496], ["H", 0.5, 0.8333, 0.2496], ["H", 0.5, 0.3333, 0.2496], ["H", 0.6667, 0.6667, 0.2496], ["H", 0.8333, 0.0, 0.2496], ["H", 0.6667, 0.1667, 0.2496], ["H", 0.8333, 0.5, 0.2496], ["H", 0.0, 0.8333, 0.2496], ["H", 0.0, 0.3333, 0.2496], ["O", 0.4186, 0.5908, 0.8434], ["O", 0.6726, 0.8116, 0.9655], ["O", 0.9484, 0.1685, 0.6563], ["O", 0.5057, 0.1195, 0.8071], ["Si", 0.0342, 0.8963, 0.7815], ["O", 0.2753, 0.7118, 0.8761], ["Si", 0.9189, 0.7332, 0.6922], ["Mg", 0.1031, 0.6605, 0.7567], ["O", 0.973, 0.8871, 0.7091], ["O", 0.6568, 0.7711, 0.8094], ["O", 0.6029, 0.1466, 0.9202], ["O", 0.8089, 0.1739, 0.6138], ["O", 0.0182, 0.4725, 0.876], ["O", 0.6927, 0.8029, 0.8644], ["Si", 0.6456, 0.9258, 0.8674], ["O", 0.7784, 0.3428, 0.8515], ["Si", 0.0754, 0.1606, 0.6393], ["Si", 0.9362, 0.3456, 0.7862], ["O", 0.6368, 0.3343, 0.6161], ["O", 0.0067, 0.0217, 0.6167], ["O", 0.1915, 0.2061, 0.9187], ["O", 0.0357, 0.7869, 0.6671], ["O", 0.9844, 0.2771, 0.8118], ["Mg", 0.8624, 0.5258, 0.9401], ["Si", 0.1664, 0.5703, 0.8941], ["O", 0.3602, 0.3506, 0.8761], ["O", 0.5831, 0.9135, 0.8993], ["Si", 0.5958, 0.6937, 0.8378], ["Mg", 0.685, 0.6666, 0.6398], ["Si", 0.5915, 0.2262, 0.7803], ["O", 0.8975, 0.7427, 0.7909], ["O", 0.1767, 0.5995, 0.6908], ["O", 0.9561, 0.623, 0.713], ["Si", 0.4913, 0.9618, 0.6856], ["O", 0.7521, 0.6623, 0.6814], ["O", 0.8069, 0.6535, 0.9653], ["Si", 0.3183, 0.6614, 0.7122], ["O", 0.1278, 0.6373, 0.9219], ["O", 0.6818, 0.8306, 0.6177], ["Mg", 0.9887, 0.6444, 0.6372], ["Si", 0.2048, 0.3091, 0.8918], ["O", 0.798, 0.1658, 0.9642], ["O", 0.1551, 0.852, 0.7716], ["O", 0.9238, 0.4771, 0.6649], ["O", 0.3523, 0.8903, 0.9254], ["O", 0.613, 0.5484, 0.8499], ["O", 0.888, 0.0828, 0.7216], ["O", 0.169, 0.3192, 0.9662], ["Mg", 0.1931, 0.9835, 0.6774], ["O", 0.4946, 0.546, 0.7702], ["O", 0.1246, 0.0233, 0.8046], ["O", 0.5455, 0.1225, 0.6984], ["O", 0.424, 0.0061, 0.8746], ["Si", 0.3478, 0.8468, 0.8548], ["O", 0.0107, 0.5041, 0.614], ["Mg", 0.7543, 0.65, 0.8825], ["O", 0.5064, 0.8715, 0.8448], ["Si", 0.4372, 0.3914, 0.7856], ["Si", 0.0005, 0.5122, 0.695], ["O", 0.1619, 0.8185, 0.9652], ["O", 0.5042, 0.1499, 0.7514], ["O", 0.5134, 0.3629, 0.7186], ["Si", 0.87, 0.4859, 0.8703], ["O", 0.3549, 0.1987, 0.6143], ["O", 0.4146, 0.5826, 0.7089], ["O", 0.9106, 0.6357, 0.8542], ["Si", 0.0029, 0.2577, 0.7254], ["O", 0.5801, 0.3713, 0.7842], ["Si", 0.4877, 0.9902, 0.9059], ["O", 0.609, 0.9447, 0.669], ["O", 0.3402, 0.7133, 0.618], ["O", 0.524, 0.5272, 0.9651], ["O", 0.8068, 0.5022, 0.9005], ["O", 0.9787, 0.9842, 0.7608], ["O", 0.9449, 0.3628, 0.7128], ["O", 0.3892, 0.3542, 0.8195], ["O", 0.4776, 0.3601, 0.662], ["O", 0.8372, 0.6639, 0.6166], ["O", 0.4852, 0.9965, 0.6142], ["Mg", 0.9984, 0.6686, 0.8168], ["O", 0.9835, 0.5011, 0.9663], ["Mg", 0.6977, 0.7039, 0.7762], ["Si", 0.6664, 0.6687, 0.9506], ["O", 0.0012, 0.5209, 0.7883], ["Mg", 0.7523, 0.0148, 0.6412], ["Mg", 0.5978, 0.5809, 0.7123], ["O", 0.749, 0.0867, 0.8576], ["Si", 0.6519, 0.1665, 0.9532], ["O", 0.3034, 0.1071, 0.7089], ["Mg", 0.6168, 0.1541, 0.8428], ["Si", 0.47, 0.1925, 0.7194], ["Si", 0.3443, 0.8627, 0.6292], ["Mg", 0.9339, 0.3348, 0.6395], ["O", 0.0739, 0.2336, 0.871], ["O", 0.3129, 0.1728, 0.9656], ["O", 0.2301, 0.4679, 0.9031], ["Si", 0.1747, 0.1817, 0.9521], ["O", 0.1873, 0.8373, 0.6159], ["O", 0.1462, 0.3079, 0.6177], ["O", 0.76, 0.266, 0.7815], ["O", 0.2441, 0.611, 0.7436], ["O", 0.6854, 0.6724, 0.9181], ["O", 0.673, 0.3227, 0.965], ["Si", 0.8824, 0.9325, 0.731], ["Mg", 0.0944, 0.1867, 0.7902], ["Si", 0.2407, 0.7555, 0.9447], ["O", 0.4079, 0.837, 0.7097], ["O", 0.3207, 0.6904, 0.9646], ["Mg", 0.2945, 0.9893, 0.8019], ["O", 0.5177, 0.4961, 0.6154], ["O", 0.1807, 0.1461, 0.6612], ["Si", 0.432, 0.4451, 0.8485], ["O", 0.007, 0.2917, 0.7603], ["O", 0.282, 0.2928, 0.7707], ["O", 0.3483, 0.9151, 0.662], ["O", 0.2399, 0.8362, 0.8304], ["O", 0.7335, 0.7823, 0.737], ["Mg", 0.3132, 0.2879, 0.6909], ["Si", 0.4939, 0.3382, 0.6298], ["Mg", 0.9354, 0.2642, 0.8524], ["O", 0.0299, 0.0347, 0.9644], ["O", 0.5155, 0.0284, 0.9681], ["O", 0.1658, 0.3087, 0.7162], ["Mg", 0.307, 0.4556, 0.7448]]}, "structure_after_r2scan": {"lattice_angstrom": [[9.228, 5.328, 0.0], [-9.228, 5.328, 0.0], [0.0, 0.0, 47.169]], "sites_fractional": [["Si", 0.0032, 0.4986, 0.5798], ["Si", 0.1694, 0.8346, 0.5804], ["Si", 0.0006, 0.0003, 0.5808], ["Si", 0.1619, 0.3253, 0.5827], ["Si", 0.3345, 0.6715, 0.5821], ["Si", 0.3369, 0.171, 0.5798], ["Si", 0.503, 0.5015, 0.5804], ["Si", 0.6711, 0.834, 0.5821], ["Si", 0.5008, 0.0007, 0.5798], ["Si", 0.6638, 0.3336, 0.5813], ["Si", 0.8347, 0.6641, 0.5816], ["Si", 0.8292, 0.1667, 0.5803], ["C", 0.1688, 0.6683, 0.5672], ["C", 0.3341, 0.0022, 0.5674], ["C", 0.1677, 0.1659, 0.5676], ["C", 0.3312, 0.4994, 0.5708], ["C", 0.5031, 0.8335, 0.568], ["C", 0.5012, 0.3363, 0.5663], ["C", 0.6686, 0.6672, 0.568], ["C", 0.8342, 0.0007, 0.5678], ["C", 0.6638, 0.168, 0.5674], ["C", 0.8336, 0.4978, 0.5679], ["C", 0.001, 0.833, 0.5686], ["C", 0.0009, 0.3308, 0.5675], ["Si", 0.1673, 0.6671, 0.5275], ["Si", 0.3333, 0.0004, 0.5274], ["Si", 0.1665, 0.1667, 0.5276], ["Si", 0.3323, 0.4998, 0.5285], ["Si", 0.5008, 0.8332, 0.5279], ["Si", 0.5006, 0.334, 0.5271], ["Si", 0.6671, 0.6668, 0.5279], ["Si", 0.8332, 0.9999, 0.5278], ["Si", 0.6659, 0.1671, 0.5275], ["Si", 0.8327, 0.4992, 0.5279], ["Si", 0.0002, 0.8331, 0.5279], ["Si", 0.0004, 0.3324, 0.5277], ["C", 0.1667, 0.5, 0.5144], ["C", 0.3333, 0.8333, 0.5144], ["C", 0.1667, 1.0, 0.5144], ["C", 0.3333, 0.3333, 0.5144], ["C", 0.5, 0.6667, 0.5144], ["C", 0.5, 0.1667, 0.5144], ["C", 0.6667, 0.5, 0.5144], ["C", 0.8333, 0.8333, 0.5144], ["C", 0.6667, 1.0, 0.5144], ["C", 0.8333, 0.3333, 0.5144], ["C", 0.0, 0.6667, 0.5144], ["C", 0.0, 0.1667, 0.5144], ["Si", 0.1667, 0.5, 0.4742], ["Si", 0.3333, 0.8333, 0.4742], ["Si", 0.1667, 1.0, 0.4742], ["Si", 0.3333, 0.3333, 0.4742], ["Si", 0.5, 0.6667, 0.4742], ["Si", 0.5, 0.1667, 0.4742], ["Si", 0.6667, 0.5, 0.4742], ["Si", 0.8333, 0.8333, 0.4742], ["Si", 0.6667, 1.0, 0.4742], ["Si", 0.8333, 0.3333, 0.4742], ["Si", 0.0, 0.6667, 0.4742], ["Si", 0.0, 0.1667, 0.4742], ["C", 0.1667, 0.6667, 0.4609], ["C", 0.3333, 0.0, 0.4609], ["C", 0.1667, 0.1667, 0.4609], ["C", 0.3333, 0.5, 0.4609], ["C", 0.5, 0.8333, 0.4609], ["C", 0.5, 0.3333, 0.4609], ["C", 0.6667, 0.6667, 0.4609], ["C", 0.8333, 0.0, 0.4609], ["C", 0.6667, 0.1667, 0.4609], ["C", 0.8333, 0.5, 0.4609], ["C", 0.0, 0.8333, 0.4609], ["C", 0.0, 0.3333, 0.4609], ["Si", 0.1667, 0.6667, 0.4208], ["Si", 0.3333, 0.0, 0.4208], ["Si", 0.1667, 0.1667, 0.4208], ["Si", 0.3333, 0.5, 0.4208], ["Si", 0.5, 0.8333, 0.4208], ["Si", 0.5, 0.3333, 0.4208], ["Si", 0.6667, 0.6667, 0.4208], ["Si", 0.8333, 0.0, 0.4208], ["Si", 0.6667, 0.1667, 0.4208], ["Si", 0.8333, 0.5, 0.4208], ["Si", 0.0, 0.8333, 0.4208], ["Si", 0.0, 0.3333, 0.4208], ["C", 1.0, 0.5, 0.4076], ["C", 0.1667, 0.8333, 0.4076], ["C", 0.0, 0.0, 0.4076], ["C", 0.1667, 0.3333, 0.4076], ["C", 0.3333, 0.6667, 0.4076], ["C", 0.3333, 0.1667, 0.4076], ["C", 0.5, 0.5, 0.4076], ["C", 0.6667, 0.8333, 0.4076], ["C", 0.5, 1.0, 0.4076], ["C", 0.6667, 0.3333, 0.4076], ["C", 0.8333, 0.6667, 0.4076], ["C", 0.8333, 0.1667, 0.4076], ["Si", 1.0, 0.5, 0.3675], ["Si", 0.1667, 0.8333, 0.3675], ["Si", 0.0, 0.0, 0.3675], ["Si", 0.1667, 0.3333, 0.3675], ["Si", 0.3333, 0.6667, 0.3675], ["Si", 0.3333, 0.1667, 0.3675], ["Si", 0.5, 0.5, 0.3675], ["Si", 0.6667, 0.8333, 0.3675], ["Si", 0.5, 1.0, 0.3675], ["Si", 0.6667, 0.3333, 0.3675], ["Si", 0.8333, 0.6667, 0.3675], ["Si", 0.8333, 0.1667, 0.3675], ["C", 0.1667, 0.6667, 0.3541], ["C", 0.3333, 0.0, 0.3541], ["C", 0.1667, 0.1667, 0.3541], ["C", 0.3333, 0.5, 0.3541], ["C", 0.5, 0.8333, 0.3541], ["C", 0.5, 0.3333, 0.3541], ["C", 0.6667, 0.6667, 0.3541], ["C", 0.8333, 0.0, 0.3541], ["C", 0.6667, 0.1667, 0.3541], ["C", 0.8333, 0.5, 0.3541], ["C", 0.0, 0.8333, 0.3541], ["C", 0.0, 0.3333, 0.3541], ["H", 0.1667, 0.6667, 0.3314], ["H", 0.3333, 0.0, 0.3314], ["H", 0.1667, 0.1667, 0.3314], ["H", 0.3333, 0.5, 0.3314], ["H", 0.5, 0.8333, 0.3314], ["H", 0.5, 0.3333, 0.3314], ["H", 0.6667, 0.6667, 0.3314], ["H", 0.8333, 0.0, 0.3314], ["H", 0.6667, 0.1667, 0.3314], ["H", 0.8333, 0.5, 0.3314], ["H", 0.0, 0.8333, 0.3314], ["H", 0.0, 0.3333, 0.3314], ["Si", 0.9963, 0.4984, 0.9992], ["Si", 0.1651, 0.8286, 0.9995], ["Si", 0.0028, 0.0029, 0.9993], ["Si", 0.1654, 0.3313, 0.0003], ["Si", 0.3297, 0.6677, 0.9994], ["Si", 0.3303, 0.1654, 0.0005], ["Si", 0.5009, 0.5021, 0.9996], ["Si", 0.6672, 0.8296, 0.9996], ["Si", 0.4999, 0.0011, 0.0023], ["Si", 0.6666, 0.3323, 0.0007], ["Si", 0.8296, 0.663, 0.0009], ["Si", 0.8298, 0.1659, 0.9994], ["C", 0.1642, 0.6643, 0.0137], ["C", 0.3304, 0.998, 0.0131], ["C", 0.1661, 0.1663, 0.0147], ["C", 0.3326, 0.501, 0.012], ["C", 0.5004, 0.8323, 0.0126], ["C", 0.4992, 0.333, 0.0123], ["C", 0.6659, 0.6657, 0.0145], ["C", 0.8331, 0.9997, 0.0118], ["C", 0.6669, 0.1677, 0.0147], ["C", 0.8306, 0.4985, 0.0138], ["C", 0.999, 0.8325, 0.0118], ["C", 0.9982, 0.3314, 0.0124], ["Si", 0.1661, 0.666, 0.0533], ["Si", 0.3322, 0.9994, 0.0534], ["Si", 0.1663, 0.1664, 0.0538], ["Si", 0.3331, 0.5004, 0.0529], ["Si", 0.5001, 0.8327, 0.0531], ["Si", 0.5, 0.3335, 0.0531], ["Si", 0.6664, 0.6664, 0.0538], ["Si", 0.8335, 0.0002, 0.0528], ["Si", 0.6673, 0.1674, 0.054], ["Si", 0.8326, 0.4995, 0.0535], ["Si", 1.0, 0.8332, 0.0528], ["Si", 0.9995, 0.3327, 0.0529], ["C", 0.1667, 0.5, 0.0666], ["C", 0.3333, 0.8333, 0.0666], ["C", 0.1667, 1.0, 0.0666], ["C", 0.3333, 0.3333, 0.0666], ["C", 0.5, 0.6667, 0.0666], ["C", 0.5, 0.1667, 0.0666], ["C", 0.6667, 0.5, 0.0666], ["C", 0.8333, 0.8333, 0.0666], ["C", 0.6667, 1.0, 0.0666], ["C", 0.8333, 0.3333, 0.0666], ["C", 0.0, 0.6667, 0.0666], ["C", 0.0, 0.1667, 0.0666], ["Si", 0.1667, 0.5, 0.1068], ["Si", 0.3333, 0.8333, 0.1068], ["Si", 0.1667, 1.0, 0.1068], ["Si", 0.3333, 0.3333, 0.1068], ["Si", 0.5, 0.6667, 0.1068], ["Si", 0.5, 0.1667, 0.1068], ["Si", 0.6667, 0.5, 0.1068], ["Si", 0.8333, 0.8333, 0.1068], ["Si", 0.6667, 1.0, 0.1068], ["Si", 0.8333, 0.3333, 0.1068], ["Si", 0.0, 0.6667, 0.1068], ["Si", 0.0, 0.1667, 0.1068], ["C", 0.1667, 0.6667, 0.1201], ["C", 0.3333, 0.0, 0.1201], ["C", 0.1667, 0.1667, 0.1201], ["C", 0.3333, 0.5, 0.1201], ["C", 0.5, 0.8333, 0.1201], ["C", 0.5, 0.3333, 0.1201], ["C", 0.6667, 0.6667, 0.1201], ["C", 0.8333, 0.0, 0.1201], ["C", 0.6667, 0.1667, 0.1201], ["C", 0.8333, 0.5, 0.1201], ["C", 0.0, 0.8333, 0.1201], ["C", 0.0, 0.3333, 0.1201], ["Si", 0.1667, 0.6667, 0.1602], ["Si", 0.3333, 0.0, 0.1602], ["Si", 0.1667, 0.1667, 0.1602], ["Si", 0.3333, 0.5, 0.1602], ["Si", 0.5, 0.8333, 0.1602], ["Si", 0.5, 0.3333, 0.1602], ["Si", 0.6667, 0.6667, 0.1602], ["Si", 0.8333, 0.0, 0.1602], ["Si", 0.6667, 0.1667, 0.1602], ["Si", 0.8333, 0.5, 0.1602], ["Si", 0.0, 0.8333, 0.1602], ["Si", 0.0, 0.3333, 0.1602], ["C", 1.0, 0.5, 0.1734], ["C", 0.1667, 0.8333, 0.1734], ["C", 0.0, 0.0, 0.1734], ["C", 0.1667, 0.3333, 0.1734], ["C", 0.3333, 0.6667, 0.1734], ["C", 0.3333, 0.1667, 0.1734], ["C", 0.5, 0.5, 0.1734], ["C", 0.6667, 0.8333, 0.1734], ["C", 0.5, 1.0, 0.1734], ["C", 0.6667, 0.3333, 0.1734], ["C", 0.8333, 0.6667, 0.1734], ["C", 0.8333, 0.1667, 0.1734], ["Si", 1.0, 0.5, 0.2135], ["Si", 0.1667, 0.8333, 0.2135], ["Si", 0.0, 0.0, 0.2135], ["Si", 0.1667, 0.3333, 0.2135], ["Si", 0.3333, 0.6667, 0.2135], ["Si", 0.3333, 0.1667, 0.2135], ["Si", 0.5, 0.5, 0.2135], ["Si", 0.6667, 0.8333, 0.2135], ["Si", 0.5, 1.0, 0.2135], ["Si", 0.6667, 0.3333, 0.2135], ["Si", 0.8333, 0.6667, 0.2135], ["Si", 0.8333, 0.1667, 0.2135], ["C", 0.1667, 0.6667, 0.2269], ["C", 0.3333, 0.0, 0.2269], ["C", 0.1667, 0.1667, 0.2269], ["C", 0.3333, 0.5, 0.2269], ["C", 0.5, 0.8333, 0.2269], ["C", 0.5, 0.3333, 0.2269], ["C", 0.6667, 0.6667, 0.2269], ["C", 0.8333, 0.0, 0.2269], ["C", 0.6667, 0.1667, 0.2269], ["C", 0.8333, 0.5, 0.2269], ["C", 0.0, 0.8333, 0.2269], ["C", 0.0, 0.3333, 0.2269], ["H", 0.1667, 0.6667, 0.2496], ["H", 0.3333, 0.0, 0.2496], ["H", 0.1667, 0.1667, 0.2496], ["H", 0.3333, 0.5, 0.2496], ["H", 0.5, 0.8333, 0.2496], ["H", 0.5, 0.3333, 0.2496], ["H", 0.6667, 0.6667, 0.2496], ["H", 0.8333, 0.0, 0.2496], ["H", 0.6667, 0.1667, 0.2496], ["H", 0.8333, 0.5, 0.2496], ["H", 0.0, 0.8333, 0.2496], ["H", 0.0, 0.3333, 0.2496], ["O", 0.4073, 0.5599, 0.8425], ["O", 0.6741, 0.8071, 0.9651], ["O", 0.9502, 0.1483, 0.6563], ["O", 0.4979, 0.0833, 0.8091], ["Si", 0.0167, 0.8441, 0.7825], ["O", 0.2892, 0.6893, 0.8781], ["Si", 0.9013, 0.696, 0.692], ["Mg", 0.1328, 0.6229, 0.768], ["O", 0.9501, 0.8448, 0.7094], ["O", 0.6499, 0.7506, 0.8096], ["O", 0.6116, 0.1333, 0.9198], ["O", 0.813, 0.1692, 0.614], ["O", 0.022, 0.4576, 0.8761], ["O", 0.7123, 0.7869, 0.8651], ["Si", 0.6679, 0.9088, 0.8713], ["O", 0.786, 0.3294, 0.8487], ["Si", 0.0751, 0.1394, 0.6389], ["Si", 0.9183, 0.2909, 0.7862], ["O", 0.637, 0.3331, 0.6164], ["O", 0.0077, 0.0074, 0.6156], ["O", 0.1864, 0.1856, 0.9189], ["O", 0.021, 0.751, 0.6671], ["O", 0.9667, 0.2234, 0.8117], ["Mg", 0.8481, 0.5106, 0.9406], ["Si", 0.1682, 0.5519, 0.8952], ["O", 0.3688, 0.3385, 0.8782], ["O", 0.6003, 0.8954, 0.9028], ["Si", 0.5841, 0.6857, 0.8389], ["Mg", 0.6897, 0.674, 0.6382], ["Si", 0.5777, 0.1792, 0.7811], ["O", 0.8677, 0.6921, 0.788], ["O", 0.1618, 0.5597, 0.6936], ["O", 0.9238, 0.5758, 0.7108], ["Si", 0.4816, 0.9184, 0.6862], ["O", 0.7396, 0.6292, 0.6779], ["O", 0.8054, 0.6475, 0.9656], ["Si", 0.3089, 0.614, 0.7131], ["O", 0.1321, 0.6266, 0.9219], ["O", 0.6837, 0.8315, 0.6167], ["Mg", 0.9575, 0.6034, 0.6384], ["Si", 0.2092, 0.2926, 0.8922], ["O", 0.7985, 0.1602, 0.9645], ["O", 0.1433, 0.8067, 0.7736], ["O", 0.9184, 0.4384, 0.6646], ["O", 0.36, 0.8774, 0.9248], ["O", 0.6115, 0.5356, 0.8497], ["O", 0.8842, 0.0511, 0.7215], ["O", 0.1682, 0.3118, 0.9658], ["Mg", 0.1827, 0.9414, 0.6751], ["O", 0.4814, 0.5026, 0.7737], ["O", 0.1005, 0.9684, 0.8067], ["O", 0.5296, 0.0753, 0.7004], ["O", 0.449, 0.9814, 0.8736], ["Si", 0.367, 0.8167, 0.8555], ["O", 0.0133, 0.4967, 0.6137], ["Mg", 0.755, 0.6315, 0.8817], ["O", 0.5256, 0.8262, 0.8487], ["Si", 0.4326, 0.3494, 0.7884], ["Si", 0.9845, 0.474, 0.6959], ["O", 0.1688, 0.816, 0.9646], ["O", 0.4797, 0.1021, 0.7532], ["O", 0.4818, 0.3036, 0.7181], ["Si", 0.8732, 0.4677, 0.8701], ["O", 0.3556, 0.199, 0.6144], ["O", 0.4006, 0.5313, 0.7073], ["O", 0.8991, 0.6085, 0.8526], ["Si", 0.9951, 0.2232, 0.726], ["O", 0.5795, 0.3326, 0.7853], ["Si", 0.5019, 0.9722, 0.9067], ["O", 0.6026, 0.9125, 0.6685], ["O", 0.3393, 0.7019, 0.6171], ["O", 0.5227, 0.5234, 0.9651], ["O", 0.8062, 0.4794, 0.9001], ["O", 0.9781, 0.9458, 0.7609], ["O", 0.9334, 0.3252, 0.7137], ["O", 0.3937, 0.3181, 0.8224], ["O", 0.4739, 0.3519, 0.6627], ["O", 0.8352, 0.6573, 0.6159], ["O", 0.4842, 0.9872, 0.6148], ["Mg", 0.8654, 0.5447, 0.8127], ["O", 0.9817, 0.4999, 0.966], ["Mg", 0.6724, 0.6776, 0.7751], ["Si", 0.6665, 0.6624, 0.9506], ["O", 0.9724, 0.4637, 0.7895], ["Mg", 0.7482, 0.0101, 0.6414], ["Mg", 0.5567, 0.4868, 0.6967], ["O", 0.7539, 0.0704, 0.8605], ["Si", 0.6531, 0.1597, 0.9532], ["O", 0.2796, 0.0487, 0.709], ["Mg", 0.6186, 0.1331, 0.8441], ["Si", 0.4443, 0.1354, 0.7207], ["Si", 0.3428, 0.8488, 0.6288], ["Mg", 0.9606, 0.3251, 0.6378], ["O", 0.086, 0.2197, 0.8697], ["O", 0.3129, 0.1675, 0.9658], ["O", 0.2249, 0.4447, 0.9048], ["Si", 0.1733, 0.1727, 0.9524], ["O", 0.1922, 0.8364, 0.6157], ["O", 0.1403, 0.2936, 0.6181], ["O", 0.7431, 0.2097, 0.7804], ["O", 0.2497, 0.5695, 0.7457], ["O", 0.6893, 0.656, 0.9183], ["O", 0.672, 0.3165, 0.9644], ["Si", 0.8715, 0.8997, 0.7323], ["Mg", 0.0807, 0.133, 0.7901], ["Si", 0.2432, 0.7465, 0.9446], ["O", 0.4015, 0.789, 0.7092], ["O", 0.322, 0.6821, 0.9647], ["Mg", 0.2794, 0.9498, 0.8043], ["O", 0.5167, 0.4935, 0.616], ["O", 0.1769, 0.1141, 0.6602], ["Si", 0.4347, 0.4246, 0.8492], ["O", 0.0001, 0.252, 0.7607], ["O", 0.2785, 0.2446, 0.7733], ["O", 0.342, 0.883, 0.6625], ["O", 0.2743, 0.8098, 0.8297], ["O", 0.7158, 0.7699, 0.7391], ["Mg", 0.2852, 0.2312, 0.6932], ["Si", 0.4942, 0.3363, 0.6299], ["Mg", 0.9418, 0.2431, 0.8521], ["O", 0.0284, 0.0272, 0.9647], ["O", 0.5146, 0.0247, 0.968], ["O", 0.1584, 0.2713, 0.7176], ["Mg", 0.3125, 0.4127, 0.7456]]}, "definitions": "The barrier for holes is the channel's valence edge less the insulator's, and that for electrons is the insulator's conduction edge less the channel's. By our own rule, the glass's valence edge passes over one filled level for every 20 anions, which in oxides usually puts it 0.2 to 0.7 eV under the highest, and with nitrogen can put it further. Its conduction edge passes over up to as many empty levels that are spread over fewer than ten atoms.", "run_times": ["r²SCAN and HSE06 on the channel's crystal (8 atoms): 8 s on 16 vCPUs (Intel Xeon).", "melt, quench and vibrations of the glass with PET-MAD, 6 runs (117 atoms): 1,470 to 2,475 s each on 4 vCPUs (AMD EPYC, Intel Xeon).", "r²SCAN relaxation of the glass in the DFT code, 6 runs (117 atoms): 83 to 596 s each on 16 vCPUs (AMD EPYC, Intel Xeon).", "levels of the glass in the DFT code, once with HSE06 and twice with dielectric-dependent PBE0, 6 runs (117 atoms): 192 to 571 s each on 16 vCPUs (AMD EPYC, Intel Xeon).", "melt and quench of the insulator on the channel with PET-MAD, 10 runs (292 atoms): 843 to 2,127 s each on 16 vCPUs (AMD EPYC, Intel Xeon).", "r²SCAN relaxation of the stack in the DFT code, 10 runs (388 atoms): 171 to 499 s each on 16 vCPUs (Intel Xeon)."]}